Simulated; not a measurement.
{"formula": "YAuOSe", "space_group": "Cmme", "property": "refractive index and optical absorption", "method": {"name": "r²SCAN by independent particles, moved to HSE06's gap, without excitons, local fields, phonons or spin–orbit coupling", "program": "dft", "known_error": "In our tests on 54 crystals with direct gaps over 1.2 eV, it missed the refractive index measured below the gap by 3% on average, while Abbe numbers were about a quarter too high, and absorption near the edge was often only half the measured."}, "notes": ["If p, d or f levels of Au form a band edge, spin–orbit coupling mixes them, which can brighten a weak or forbidden transition, though not one that parity forbids, and can shrink the spread between polarisations.", "The onsets share the error of HSE06's gap. In our tests on 150 semiconductors to which it gave 1 to 4 eV, HSE06 missed the measured gap by 0.3 eV on average, and was up to about 1 eV too narrow in ionic ones.", "Coordinates of k are in the reciprocal axes of the conventional cell.", "The remaining notes are on the crystal's structure and ground state.", "With spin–orbit coupling a gap in r²SCAN is usually too narrow, so it needn't be nearer the real one than the gap without."], "caution": "Some of these results are doubtful; see the notes after them.", "structure": {"cell": {"a": 5.588, "b": 5.62, "c": 9.58}, "sites": [["Y", "4g", 0, 0.25, 0.3865], ["Au", "4e", 0.25, 0.25, 0], ["O", "4b", 0.25, 0, 0.5], ["Se", "4g", 0, 0.25, 0.7799]], "relaxed_in": "r²SCAN", "starting_structure": "a calculated one from the Open Quantum Materials Database"}, "values": {"refractive_index_at_long_wavelengths": 2.92, "electronic_permittivity": 8.53, "refractive_index_at_589_nm": 3.6, "refractive_index_at_589_nm_by_polarisation": {"along a": 3.49, "along b": 4.3, "along c": 3.01}, "birefringence_at_long_wavelengths": 0.176, "birefringence_at_589_nm": 1.292, "abbe_number": null, "onset_of_direct_absorption_at_1_per_μm_eV": 1.95, "onset_above_band_gap_eV": 0.69, "onset_of_direct_absorption_at_10_per_μm_eV": 2.08, "direct_absorption_at_589_nm_per_μm": 11, "efficiency_of_an_ideal_solar_cell_0.5_μm_thick_by_direct_absorption_percent": 18.6}, "ground_state": {"method": "r²SCAN", "program": "dft", "energy_above_hull_meV_per_atom": 59, "magnetic_order": "none"}, "notes_on_the_results": {"notes": ["Every transition is moved up by 0.40 eV, which makes the least direct gap 1.28 eV, as in HSE06. That is also its band gap, to within 0.02 eV.", "The transition across r²SCAN's least direct gap, at a point near k = (0.85, 0, 0), is weak: its Kane energy 2|p|²/m is 0.05 eV, as a mean over polarisations (0.00 along a, 0.00 along b and 0.16 along c). The first transition at that point whose mean Kane energy is 1 eV or more lies 1.01 eV higher.", "Direct absorption that is under 1 per μm, but can still matter in a thick piece, begins at the least direct gap of 1.28 eV.", "Some polarisation reaches 1 per μm at 1.37 eV, but from 1.44 to 1.93 eV none does, and only at 2.00 eV do they all. By axis, it is first reached at 1.94 eV along a, 2.00 eV along b and 1.37 eV along c. In between, the strongest absorption falls back to 0.83 per μm, at 1.62 eV.", "Up to 8 eV, the mean ε₂, smoothed by 0.1 eV, has peaks of 8.1 at 3.2 eV and 15 at 4.5 eV.", "Light of 589 nm lies above the direct gap, so the index there is the real part of a complex one, which we haven't tested and which can change fast with the wavelength. The mean index rises by 0.0019 from 656 to 486 nm, for an Abbe number of 1384.2, which doesn't count, since the crystal absorbs at or near those wavelengths.", "The mean indices, the absorption, its onsets and the efficiency are from n and k averaged over the three principal polarisations, whose permittivities are the eigenvalues of the complex tensor. The electronic permittivity is the mean of those eigenvalues in the static limit, and so needn't be the mean index squared. At 589 nm the three polarisations have indices of 3.01, 3.49 and 4.30, and coefficients 4πk/λ of 1.1, 8.4 and 24 per μm. Where the polarisations differ much, a real film or powder can be far from their mean, depending on its grains' size and orientation.", "Sunlight (AM1.5G) offers 37.1 mA/cm² above the band gap of 1.26 eV, of which a film 500 nm thick on a mirror, with no reflection at its front, absorbs 21.2. With only the radiative loss of a perfect absorber with that gap, a film's efficiency would be 18.6%.", "Spin–orbit coupling, which is left out, narrows the least direct gap by 0.25 eV, and may move the onsets by as much.", "A weaker band lies below the main absorption, and the onset at 1 per μm may be either's.", "The remaining notes are on the crystal's structure and ground state.", "In our tests on compounds of Rh, Ir, Pd, Pt or Au with oxygen or a halogen, so narrow a gap in r²SCAN was typically 45 to 65% narrower than HSE06's, which may itself be too wide."]}, "run_times": {"this_property": ["HSE06 single point with band energies (8 atoms, 147 k-points, bands at 5 k-points): 36 s on 16 vCPUs (Intel Xeon).", "r²SCAN single point with independent-particle optics (8 atoms, 256 k-points, 128-point k-mesh for the optics, 93 bands, k·p interpolation between the k-points): 69 s on 4 vCPUs (Intel Xeon).", "r²SCAN single point with independent-particle optics (8 atoms, 256 k-points, 1 k-point for the optics, 22 empty bands): 26 s on 4 vCPUs (Intel Xeon).", "Together these used 16 vCPU-minutes."]}}